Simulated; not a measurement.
{"formula": "Sr2Pd3PtAs4", "space_group": "P-4m2", "property": "optical response and colour of a metal", "method": {"name": "r²SCAN", "program": "dft", "known_error": "In our tests on 21 metals, its reflectance near 633 nm missed the measured one by 4 percentage points in the median, but by 19 to 28 in copper, TiN and AuAl₂, and in an earlier test by 38 in VN."}, "notes": ["The spectrum is that of independent particles, without local fields or spin–orbit coupling. The free electrons' damping isn't calculated, but taken as 0.1 eV. The transitions between bands are smeared by 0.1 eV, and their lifetimes, which would smooth peaks and dips, are left out.", "A reflectance is a flat surface's at normal incidence, and the colour is that of its mirror reflection in daylight. They and ε are means over polarisations. The film is free-standing and has that mean ε, and the sunlight is AM1.5G. The sphere is far smaller than the wavelength, and a value for a range is a mean over photon energy.", "The lowest plasmon is taken as the first energy at which ε₁ rises through zero with an ε₂ under 2, or under 5 if that zero is sharp. The strongest peak of energy loss can lie far higher. Over 8 eV ε₁ often grazes zero, so the plasmon can be many eV wide, and another zero could have counted. Its energy hasn't been tested against measurement."], "structure": {"cell": {"a": 4.479, "c": 9.974}, "sites": [["Sr", "2g", 0, 0.5, 0.252], ["Pd", "1a", 0, 0, 0], ["Pd", "2g", 0, 0.5, 0.6204], ["Pt", "1b", 0.5, 0.5, 0], ["As", "1c", 0.5, 0.5, 0.5], ["As", "1d", 0, 0, 0.5], ["As", "2g", 0, 0.5, 0.8725]], "relaxed_in": "r²SCAN", "starting_structure": "a calculated one from the Alexandria database"}, "values": {"unscreened_plasma_energy_of_free_electrons_eV": 4.09, "least_unscreened_plasma_energy_over_polarisations_eV": 1.79, "polarisation_of_plasmon_and_onset": "across c", "lowest_plasmon_eV": 14.71, "interband_onset_eV": null, "reflectance_percent": {"450 nm": 30, "550 nm": 53, "633 nm": 59, "650 nm": 61}, "permittivity_at_633_nm": {"ε1": -6.1, "ε2": 8.8}, "interband_ε2": {"0.5 eV": 76, "0.75 eV": 43, "1 eV": 31, "1.25 eV": 29, "1.5 eV": 19, "2 eV": 8.5, "3 eV": 6.1, "5 eV": 6.3}, "plasmonic_quality_−ε1/ε2_at_633_nm": 0.69, "colour_CIELAB": {"L*": 77, "a*": 1, "b*": 24, "C*": 24}, "sunlight_absorbed_by_an_opaque_piece_percent": 40, "daylight_through_a_10_nm_film_percent": 49, "width_of_hyperbolic_range_eV": 0.0, "absorption_of_a_small_sphere_in_water_um2_per_um3": {"400 to 700 nm": 31, "700 to 1350 nm": 5.3}, "mean_interband_ε2_from_800_to_2500_nm": 37}, "ground_state": {"method": "r²SCAN", "program": "dft", "energy_above_hull_meV_per_atom": 60, "magnetic_order": "none"}, "notes_on_the_results": {"notes": ["The free electrons' plasma energy is 4.09 eV (4.8 across c and 1.8 along c). The plasmon is given for light polarised across c, where the crystal conducts best. That polarisation's ε₁ first rises through zero at 2.49 eV, but with an ε₂ of 5.1 that is too damped to count as a plasmon. The lowest zero that is sharp, or has little loss, is the plasmon at 14.71 eV.", "Up to 8 eV, the mean ε₂ of the transitions between bands has a local peak of 7.4 at 5.6 eV. For light polarised across c, the ε₂ of the transitions between bands is already over 1 at 0.3 eV, the lowest energy that is looked at, so no onset is given. A clear window, in which it stays under 1 just above the plasmon, is looked for only where the plasmon lies under 5 eV.", "At 633 nm, depending on the polarisation, it reflects 60% across c and 58% along c, a contrast of 2 points.", "Between 0.5 and 5 eV, a small sphere of it in water absorbs with its most prominent peak at 2.40 eV, where its cross-section for each volume is 44 μm² per μm³ and ε is −4.0 + 5.7i for the polarisation that absorbs most. The sphere's plasmon needs ε₁ near −3.5 and a small ε₂.", "From 6.46 eV to 6.99 eV, ε₁ is negative for one polarisation and positive for another, and that is the widest of several such stretches. But to count as hyperbolic it has to be larger in size than ε₂ in both, and no such range is 0.05 eV wide. Within that stretch it comes nearest at 6.80 eV, where ε is −0.42 + 5.3i across c and 0.45 + 4.9i along c."]}, "run_times": {"this_property": ["r²SCAN single point with independent-particle optics (10 atoms, 294 k-points, 147-point k-mesh for the optics, 166 bands, k·p interpolation between the k-points): 2.0 min on 4 vCPUs (AMD EPYC)."]}}